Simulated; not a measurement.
{"formula": "MnHf(SO4)3", "space_group": "R3c", "property": "phonon spectrum", "method": {"name": "harmonic phonons by finite displacements in r²SCAN+U", "program": "The DFT code for the forces and phonopy 4.13 for the interpolation, with our own scripts for the force constants and sums", "known_error": "In our tests of r²SCAN on magnetic insulators, mostly with a U, the highest optical frequency at Γ, without any longitudinal shift, was typically 1% from the measured one and at worst 35% (17 crystals), and the entropy, which lacks the spins' part, up to 22% too low (4)."}, "notes": ["The force constants are from frozen waves at 4 distinct wavevectors, on a superlattice that is at least 17 Å across.", "The LO–TO splitting is from Born charges and ε∞ found by perturbation theory with PBEsol+U, on the crystal as relaxed in PBEsol+U, with a U of 3.9 eV on Mn, so the longitudinal modes and the highest frequency are less sure than the rest.", "The sums over the modes are given whether or not the crystal survives to each temperature, and leave out anharmonicity, thermal expansion and the spins' part.", "An instability between the calculated wavevectors could be missed, as could a weak one to a uniform strain.", "The Debye temperature is that of a Debye spectrum with the same mean frequency, and can lie far from the usual one, which rests on the sound waves.", "The dispersion's lines are in the reciprocal axes of the conventional cell, and run from Γ up to the wave that doubles the primitive cell. A point with * is interpolated, which is least sure for the lowest branches, and can make a real mode imaginary. At ζ = 0 the longitudinal modes have their shift for that direction. Only the lowest and the highest modes are listed, and … stands for the rest.", "Wavevectors q are in the reciprocal axes of the conventional cell.", "The values leave out spin–orbit coupling.", "The remaining notes are on the crystal's structure and ground state.", "In our tests on oxides of divalent Mn or Ni, the gap in r²SCAN with a U was mostly too narrow, by up to 1.8 eV.", "r²SCAN+U can choose the wrong magnetic order, or give one to a crystal that really has none."], "structure": {"cell": {"a": 8.633, "c": 23.951}, "sites": [["Mn", "6a", 0, 0, 0.0066], ["Hf", "6a", 0, 0, 0.2068], ["S", "18b", 0.0474, 0.3787, 0.273], ["O", "18b", 0.0636, 0.2228, 0.5611], ["O", "18b", 0.0566, 0.2162, 0.2558], ["O", "18b", 0.1251, 0.4669, 0.6227], ["O", "18b", 0.171, 0.4521, 0.3223]], "relaxed_in": "r²SCAN+U (U = 1.7 eV on Mn)", "starting_structure": "a guess, made by putting other elements into another crystal's structure, and relaxing or resizing it with learned potentials"}, "values": {"has_imaginary_modes": false, "highest_frequency_cm-1": 1347, "optical_frequencies_at_gamma_cm-1": [44, 46, 46, 80, 80, 93, 94, 94, 97, 97, 103, 108, 109, 109, 122, 122, 122, 131, 133, 140, 140, 153, 153, 161, 161, 173, 182, 182, 183, 183, 190, 190, 216, 220, 220, 235, 247, 250, 250, 281, 283, 283, 296, 296, 336, 413, 413, 430, 430, 435, 439, 442, 442, 447, 447, 450, 452, 576, 576, 585, 585, 585, 593, 610, 610, 618, 619, 619, 624, 649, 650, 650, 657, 657, 658, 964, 964, 965, 970, 970, 1020, 1020, 1030, 1040, 1040, 1084, 1154, 1154, 1166, 1166, 1166, 1201, 1240, 1240, 1242, 1268, 1268, 1270, 1347], "frequencies_at_zone_boundary_cm-1": {"q = (1/2, 0, 1/2)": [31, 31, 55, 55, 59, 59, 73, 73, 76, 76, 90, 90, 104, 104, 111, 111, 122, 122, 132, 132, 139, 139, 148, 148, 152, 152, 162, 162, 170, 170, 176, 176, 182, 182, 189, 189, 228, 228, 241, 241, 256, 256, 285, 285, 294, 294, 335, 335, 416, 416, 427, 427, 433, 433, 444, 444, 447, 447, 453, 453, 579, 579, 582, 582, 591, 591, 614, 614, 617, 617, 622, 622, 650, 650, 653, 653, 659, 659, 963, 963, 968, 968, 1017, 1017, 1031, 1031, 1047, 1047, 1115, 1115, 1158, 1158, 1176, 1176, 1229, 1229, 1252, 1252, 1259, 1259, 1332, 1332], "q = (0, 1/2, 1)": [37, 37, 48, 54, 60, 61, 68, 69, 74, 80, 83, 87, 90, 97, 99, 108, 115, 116, 121, 124, 129, 138, 142, 150, 153, 159, 161, 163, 175, 179, 180, 184, 192, 193, 206, 216, 222, 226, 238, 245, 250, 253, 283, 285, 289, 291, 320, 327, 418, 421, 422, 425, 430, 435, 444, 446, 446, 447, 453, 454, 576, 582, 583, 585, 588, 590, 611, 616, 617, 618, 620, 622, 649, 651, 652, 656, 658, 659, 964, 965, 966, 969, 1019, 1022, 1029, 1032, 1041, 1045, 1101, 1121, 1159, 1165, 1165, 1175, 1225, 1238, 1242, 1264, 1265, 1266, 1319, 1336], "q = (0, 0, 3/2)": [57, 57, 63, 63, 63, 63, 77, 77, 77, 77, 93, 93, 98, 98, 98, 98, 124, 124, 134, 134, 134, 134, 145, 145, 164, 164, 164, 164, 164, 164, 177, 177, 177, 177, 192, 192, 234, 234, 234, 234, 250, 250, 289, 289, 289, 289, 346, 346, 422, 422, 422, 422, 437, 437, 444, 444, 444, 444, 451, 451, 580, 580, 580, 580, 591, 591, 615, 615, 615, 615, 621, 621, 654, 654, 654, 654, 655, 655, 966, 966, 966, 966, 1031, 1031, 1031, 1031, 1040, 1040, 1125, 1125, 1158, 1158, 1158, 1158, 1234, 1234, 1255, 1255, 1255, 1255, 1333, 1333]}, "dispersion_cm-1": {"(ζ, 0, 0)": {"ζ = 0": [0, 0, 0, 44, 46, 46, 80, 80, 93, 94, 94, 97, 97, 103, 108, 109, 109, 122, 123, 123, "…", 1242, 1268, 1270, 1310, 1347], "ζ = 3/4*": [36, 44, 53, 56, 60, 61, 69, 75, 79, 85, 86, 96, 97, 104, 108, "…", 1254, 1256, 1266, 1324, 1337], "ζ = 3/2": [37, 37, 48, 54, 60, 61, 68, 69, 74, 80, 83, 87, 90, 97, 99, 108, "…", 1264, 1265, 1266, 1319, 1336]}, "(ζ, ζ, 0)": {"ζ = 0": [0, 0, 0, 44, 46, 46, 80, 80, 93, 94, 94, 97, 97, 103, 108, 109, 109, 122, 123, 123, "…", 1242, 1268, 1270, 1310, 1347], "ζ = 1/3*": [28, 36, 40, 48, 60, 64, 66, 71, 78, 83, 84, 87, 94, 103, 110, "…", 1255, 1261, 1266, 1330, 1330], "ζ = 1/2": [37, 37, 48, 54, 60, 61, 68, 69, 74, 80, 83, 87, 90, 97, 99, 108, "…", 1264, 1265, 1266, 1319, 1336]}, "(0, 0, ζ)": {"ζ = 0": [0, 0, 0, 44, 46, 46, 80, 80, 93, 94, 94, 97, 97, 103, 108, 109, 109, 123, 123, 127, 131, 133, 140, 140, "…", 1240, 1240, 1254, 1268, 1268, 1310, 1347], "ζ = 3/4*": [38, 38, 46, 50, 57, 57, 74, 74, 86, 86, 87, 97, 97, 101, 107, 116, 116, 123, 123, 130, 134, 134, 134, "…", 1245, 1245, 1247, 1264, 1264, 1318, 1344], "ζ = 3/2": [57, 57, 63, 63, 63, 63, 77, 77, 77, 77, 93, 93, 98, 98, 98, 98, 124, 124, 134, 134, 134, 134, 145, 145, 164, 164, 164, 164, 164, 164, 177, 177, 177, 177, 192, 192, 234, 234, 234, 234, 250, 250, 289, 289, 289, 289, "…", 1125, 1125, 1158, 1158, 1158, 1158, 1234, 1234, 1255, 1255, 1255, 1255, 1333, 1333]}}, "density_of_states": {"bin_width_cm-1": 100, "percent_of_modes": [13, 21, 11, 2, 12, 6, 12, 0, 0, 4, 6, 6, 6, 2]}, "mean_frequency_cm-1": 501, "mean_frequency_by_element_cm-1": {"Mn": 188, "Hf": 163, "S": 700, "O": 505}, "debye_temperature_of_the_mean_frequency_K": 961, "widest_gap_cm-1": 303, "branch_groups": [{"branches": 42, "range_cm-1": [0, 263], "kinetic_energy_percent": {"O": 63, "Mn": 14, "Hf": 13, "S": 11}}, {"branches": 4, "range_cm-1": [281, 296], "kinetic_energy_percent": {"O": 80, "Hf": 10}}, {"branches": 2, "range_cm-1": [320, 354], "kinetic_energy_percent": {"O": 75, "S": 14}}, {"branches": 12, "range_cm-1": [413, 454], "kinetic_energy_percent": {"O": 99}}, {"branches": 6, "range_cm-1": [576, 593], "kinetic_energy_percent": {"O": 74, "S": 25}}, {"branches": 6, "range_cm-1": [610, 624], "kinetic_energy_percent": {"O": 61, "S": 37}}, {"branches": 6, "range_cm-1": [648, 659], "kinetic_energy_percent": {"O": 71, "S": 28}}, {"branches": 4, "range_cm-1": [962, 970], "kinetic_energy_percent": {"O": 61, "S": 38}}, {"branches": 6, "range_cm-1": [1010, 1065], "kinetic_energy_percent": {"O": 87, "S": 13}}, {"branches": 6, "range_cm-1": [1084, 1192], "kinetic_energy_percent": {"O": 73, "S": 27}}, {"branches": 6, "range_cm-1": [1201, 1270], "kinetic_energy_percent": {"O": 59, "S": 41}}, {"branches": 2, "range_cm-1": [1310, 1347], "kinetic_energy_percent": {"O": 57, "S": 43}}], "zero_point_energy_meV_per_atom": 93.1, "vibrational_free_energy_meV_per_atom": {"50 K": 93, "100 K": 91, "200 K": 80, "298 K": 63, "600 K": -19, "1000 K": -179}, "vibrational_entropy_J_per_K_mol_atoms": {"50 K": 2.2, "100 K": 6.3, "200 K": 13.5, "298 K": 19.3, "600 K": 32.5, "1000 K": 43.9}, "isochoric_heat_capacity_J_per_K_mol_atoms": {"50 K": 4.0, "100 K": 8.0, "200 K": 12.9, "298 K": 16.1, "600 K": 21.2, "1000 K": 23.4}, "isochoric_specific_heat_at_298_K_J_per_g_K": 0.525, "mean_on_site_force_constant_N_per_m": {"Mn": 143, "Hf": 413, "S": 1268, "O": 380}, "rms_displacement_along_one_axis_at_298_K_Å": {"Mn": 0.101, "Hf": 0.077, "S": 0.095, "O": 0.151}, "rms_displacement_along_one_axis_at_0_K_Å": {"Mn": 0.047, "Hf": 0.03, "S": 0.043, "O": 0.07}, "rms_displacement_by_axis_at_298_K_Å": {"Mn": {"c": 0.098, "perpendicular to c": 0.103}, "Hf": {"c": 0.072, "perpendicular to c": 0.079}, "S": {"c": 0.09, "perpendicular to c": 0.097}, "O": {"c": 0.147, "perpendicular to c": 0.154}}}, "ground_state": {"method": "r²SCAN+U", "program": "dft", "energy_above_hull_meV_per_atom": 0, "magnetic_order": "antiferromagnetic"}, "notes_on_the_results": {"notes": ["The optical frequencies at Γ are without the shift of the longitudinal modes, which takes none above the highest.", "The zone's boundary is listed only where a wave doubles the cell. The softest mode there has 70% of its kinetic energy on O and 15% on S, and moves the atoms mostly perpendicular to c. O moves furthest.", "The forces are those of its calculated antiferromagnetic order at 0 K."]}, "run_times": {"this_property": ["r²SCAN+U single point, 155 runs (spin-polarised): from 25 s (34 atoms, 32 k-points) to 92 s (68 atoms, 16 k-points) on 16 vCPUs, summing to 2.3 h.", "PBEsol+U single point (34 atoms, 25 k-points, spin-polarised): 33 s on 4 vCPUs (AMD EPYC).", "PBEsol+U single point (34 atoms, 108 k-points, spin-polarised): 32 s on 16 vCPUs (AMD EPYC).", "PBEsol+U relaxation (34 atoms, 25 k-points, spin-polarised, 7 steps): 29 s on 16 vCPUs (AMD EPYC).", "PBEsol+U single point with band energies, 3 runs (34 atoms, 108 k-points, spin-polarised): from 42 s (bands at 15 k-points) to 87 s (bands at 46 k-points) on 16 vCPUs (AMD EPYC), summing to 3.0 min.", "PBEsol+U DFPT permittivity and Born charges with their ground state (34 atoms, 25 k-points, further k-points of its own for the field's response, spin-polarised): 55 s on 16 vCPUs (AMD EPYC).", "phonopy, phonon spectrum and thermal properties from given force constants (34 atoms): 26 s on 4 vCPUs (Intel Xeon).", "phonopy, phonon density of states from given force constants (34 atoms): 9 s on 4 vCPUs (Intel Xeon).", "phonopy, phonon dispersion from given force constants (34 atoms): 3 s on 4 vCPUs (Intel Xeon).", "Together these used 39 vCPU-hours."]}}